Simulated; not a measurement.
{"what": "The passage of one Al atom through monolayer 1T-PtS₂ with two S vacancies, one in each face and as close as they can be.", "series": ["Metals through monolayer 1T-PtS₂ with two S vacancies, one in each face and as close as they can be (the metal changes)", "Al through openings in monolayer 1T-PtS₂ (the opening changes)", "Al through sheets with two chalcogen vacancies, one in each face and as close as they can be (the sheet changes)"], "method": "Plane-wave PAW DFT in our DFT code, with a smooth cutoff about 570 eV, Gaussian smearing of 0.01 eV, a dipole correction and a search for lower electronic states at each minimum and top. Structures, and every value that names no other method, are from r²SCAN+rVV10 on Γ alone, at its own lattice constant. The values of HSE06+rVV10, rev-vdW-DF2, RPBE are single points at those structures, and not their own minima or saddles. HSE06's rVV10 has our DFT code's own fitted damping. RPBE has no dispersion. Each value under energies includes the change that r²SCAN+rVV10 gave on a Γ-centred 3×3 k-mesh. The periodic cell is neutral, with one guest, and the sheet free-standing, with no substrate, metal film or field. Energies are static, with no zero-point or thermal terms, and with collinear spin and no spin–orbit coupling.", "search": "The learned potential PET-MAD-S 1.6 proposed the structures: it dropped the atom on up to ten spots of each face (or of one, where they're alike) and put it at 16 random places in the sheet, all within 3.3 Å of the defect's middle, and relaxed 14 ways through, of which 1 had its minima relaxed in DFT. The minima and tops given here were then relaxed in r²SCAN+rVV10, with every atom free and the cell fixed, the tops by a climbing elastic band. The atom was also dropped into the widest channel in r²SCAN+rVV10 itself. The path is the lowest over all those hops, which may be joined through copies by symmetry. Hops that looked far lower than the highest weren't climbed. No path was tried on which the atom stays behind in place of one of the sheet's, so a lower route may exist.", "lab_check": "The barriers are unchecked, as we found no measured one for a metal's passage through a known opening. Against related measurements, mostly on supported sheets or bulk crystals, r²SCAN+rVV10 missed two of our marks. Taking a top under the free atom's energy plus 0.3 eV as passable, it gave 4 of 5 reported outcomes (3 of them inferred with DFT's help), but not the only one that was blocked, Au at bilayer silica. For K on graphene it gave a binding 46% (0.46 eV) stronger, and a height just over 7% lower, than those on graphite, against marks of 25% and 7%. It met our marks on 6 bond lengths in graphene's holes (1.2% off on average; 4 are EXAFS fits of N-doped carbon powders) and on adatoms' sites and magnetism (5 of 6 right, but not Co's site).", "known_errors": "The search can miss a lower path or minimum. A second one, with other random starts and twice the effort, moved 5 of 58 random cases' barriers by over 0.1 eV: one down by 0.4 eV (53%), and four up by 8 to 14%. Another learned potential led DFT to a barrier over 0.1 eV lower in 2 of 27 (by 4 to 5%), and to such a deeper minimum in 1 of 28 (by 7% of its binding). Cells about twice as large moved 10 barriers by 0.05 eV on average (1.5% of their mean, but 45% of the smallest), and their binding energies by up to 7%, though the cases that depend most on the k-mesh weren't among them. In 4 cases VASP, on the same structures, differed by up to 0.02 eV in the barrier (at most 8%) and up to 0.13 eV in the binding energy (29% of that one).", "definitions": "A minimum counts if the guest has pulled none of the sheet's atoms from its place and lies within 4.1 Å of the defect's axis, or else only where no other was found. A landing is the lowest such one that an atom dropped from that side relaxed into, which can lie within the sheet, or at which the proposed paths stopped at over 1.8 Å from the middle on that side, if the way from there has the same top. A barrier is the path's top over that landing, so it leaves out the energy to get away again afterwards. The binding energy is the free atom's and the empty sheet's, less that of the deepest minimum that counts, which needn't lie on the path. A height is over the sheet's middle plane, as that lies about the atom. The solid metal is fcc Al.", "empty_sheet": {"cell": "Pt16S30", "unstrained_lattice_constant_A": 3.524, "faces_are_alike": true, "widest_straight_channel_radius_to_the_nuclei_A": 1.9, "cell_moment_muB": {"r²SCAN+rVV10": 0.0, "HSE06+rVV10": 0.0, "rev-vdW-DF2": 0.0, "RPBE": 0.0}, "highest_filled_and_lowest_empty_level_from_the_upper_vacuum_eV": {"r²SCAN+rVV10": [-6.14, -5.29], "HSE06+rVV10": [-6.33, -5.17]}, "about": "This is the lowest form that was found from starts near the plain cut. One whose atoms have hopped to other sites could be lower.", "largest_move_as_the_opening_relaxed_A": 0.17}, "free_atom_moment_muB": {"r²SCAN+rVV10": 1.0, "HSE06+rVV10": 1.0, "rev-vdW-DF2": 1.0, "RPBE": 1.0}, "outcome": "A trap lies on the path, out of which the atom has to climb about 1.7 eV in r²SCAN+rVV10, more than the barrier from above. In r²SCAN+rVV10 the opening holds the atom 3.5 eV more tightly than the perfect sheet does, so getting away costs more than passing.", "energies": {"barrier_from_above_eV": {"r²SCAN+rVV10": 0.58, "HSE06+rVV10": 0.56, "rev-vdW-DF2": 0.53, "RPBE": 0.51}, "binding_energy_eV": {"r²SCAN+rVV10": 5.36, "HSE06+rVV10": 5.45, "rev-vdW-DF2": 4.77, "RPBE": 4.34}, "top_over_the_free_atom_eV": {"r²SCAN+rVV10": -3.97, "HSE06+rVV10": -4.13, "rev-vdW-DF2": -3.47, "RPBE": -2.85}, "top_over_the_deepest_minimum_eV": {"r²SCAN+rVV10": 1.39, "HSE06+rVV10": 1.33, "rev-vdW-DF2": 1.3, "RPBE": 1.49}, "deepest_minimum_over_the_solid_metal_eV": {"r²SCAN+rVV10": -1.63}, "top_over_the_solid_metal_eV": {"r²SCAN+rVV10": -0.24}, "deepest_minimum_over_an_adatom_on_the_perfect_sheet_eV": {"r²SCAN+rVV10": -3.52, "HSE06+rVV10": -3.78, "rev-vdW-DF2": -3.04, "RPBE": -3.06}, "top_over_an_adatom_on_the_perfect_sheet_eV": {"r²SCAN+rVV10": -2.13, "HSE06+rVV10": -2.46, "rev-vdW-DF2": -1.74, "RPBE": -1.57}}, "agreement": {"barrier_from_above": "The 4 functionals span 0.07 eV (12% of r²SCAN+rVV10's value), and agree on the sign.", "binding_energy": "The 4 functionals span 1.11 eV (21% of r²SCAN+rVV10's value), and agree on the sign.", "top_over_the_free_atom": "The 4 functionals span 1.28 eV (32% of r²SCAN+rVV10's value), and agree on the sign."}, "landing_from_above": {"height_A": 0.97, "nearest_neighbours_A": {"Pt": [2.31, 2.31, 2.37]}, "guest_hirshfeld_moment_muB": 0.05, "guest_bader_charge_e": 2.0, "largest_move_of_a_sheet_atom_A": 0.33, "cell_moment_muB": {"r²SCAN+rVV10": 1.0, "HSE06+rVV10": 1.0, "rev-vdW-DF2": 1.0, "RPBE": 1.0}, "highest_filled_and_lowest_empty_level_from_the_upper_vacuum_eV": {"r²SCAN+rVV10": [-5.81, -5.57], "HSE06+rVV10": [-6.12, -5.55]}}, "deepest_minimum": {"height_A": 0.68, "nearest_neighbours_A": {"S": [2.22, 2.23, 2.31], "Pt": [2.29]}, "guest_hirshfeld_moment_muB": 0.0, "guest_bader_charge_e": 2.33, "sheet_bonds_opened": ["Pt–S from 2.41 to 4.19 Å", "Pt–S from 2.41 to 2.99 Å", "Pt–S from 2.35 to 3.42 Å"], "sheet_bonds_made": ["Pt–Pt from 3.18 to 2.57 Å", "Pt–Pt from 3.39 to 2.81 Å"], "largest_move_of_a_sheet_atom_A": 1.35, "cell_moment_muB": {"r²SCAN+rVV10": 1.0, "HSE06+rVV10": 1.0, "rev-vdW-DF2": 1.0, "RPBE": 1.0}, "highest_filled_and_lowest_empty_level_from_the_upper_vacuum_eV": {"r²SCAN+rVV10": [-5.78, -5.41], "HSE06+rVV10": [-6.06, -5.28]}}, "top_of_the_path": {"height_A": 1.05, "nearest_neighbours_A": {"Pt": [2.29, 2.32, 2.44]}, "guest_hirshfeld_moment_muB": 0.01, "guest_bader_charge_e": 1.96, "sheet_bonds_opened": ["Pt–S from 2.41 to 3.14 Å"], "largest_move_of_a_sheet_atom_A": 0.53, "cell_moment_muB": {"r²SCAN+rVV10": 1.0, "HSE06+rVV10": 1.0, "rev-vdW-DF2": 1.0, "RPBE": 1.0}, "highest_filled_and_lowest_empty_level_from_the_upper_vacuum_eV": {"r²SCAN+rVV10": [-5.81, -5.51], "HSE06+rVV10": [-6.08, -5.47]}, "energy_of_bending_the_sheet_alone_eV": 1.56}, "lower_minimum_with_an_atom_of_the_sheet_out_of_its_place": {"under_the_deepest_that_counts_eV": 0.11, "height_A": -0.11, "from_the_axis_A": 2.06, "nearest_neighbours_A": {"S": [2.3, 2.35, 2.37, 2.38], "Pt": [2.41]}, "sheet_bonds_opened": ["Pt–S from 2.41 to 3.49 Å", "Pt–S from 2.41 to 4.73 Å", "Pt–S from 2.35 to 3.34 Å", "Pt–S from 2.35 to 3.21 Å"], "sheet_bonds_made": ["Pt–Pt from 3.18 to 2.52 Å", "Pt–Pt from 3.39 to 2.56 Å"]}, "path": {"about": "From above to below, in r²SCAN+rVV10, without the finer mesh. Energies count from the landing from above, and the images' include the smearing's entropy.", "steps": [{"minimum_eV": 0.0, "height_A": 0.97, "nearest_neighbours_A": {"Pt": [2.31, 2.31, 2.37]}}, {"hop": "climbed", "top_eV": 0.65, "images_height_A": [0.97, 1.05, 1.06, 0.93, 0.68], "images_eV": [0.0, 0.65, 0.23, 0.12, -0.01], "images_cell_moment_muB": [1.0, 1.0, 1.0, 1.0, 1.0]}, {"minimum_eV": -0.01, "height_A": 0.68, "nearest_neighbours_A": {"S": [2.27, 2.28], "Pt": [2.31, 2.56]}}, {"hop": "climbed", "top_eV": 0.27, "images_height_A": [0.68, 0.87, 1.05, 1.29, 1.02, 0.68], "images_eV": [-0.01, 0.02, 0.27, -0.08, -0.55, -0.95], "images_cell_moment_muB": [1.0, 1.0, 1.0, 1.0, 1.0, 1.0]}, {"minimum_eV": -0.95, "height_A": 0.68, "nearest_neighbours_A": {"S": [2.22, 2.23, 2.31], "Pt": [2.29]}}, {"hop": "climbed", "top_eV": -0.33, "images_height_A": [0.68, 0.49, 0.42, 0.08, -0.11], "images_eV": [-0.95, -0.81, -0.45, -0.33, -1.06], "images_cell_moment_muB": [1.0, 1.0, 1.0, 1.0, 1.0]}, {"minimum_eV": -1.06, "height_A": -0.11, "nearest_neighbours_A": {"S": [2.3, 2.35, 2.37, 2.38], "Pt": [2.41]}}, {"hop": "climbed", "top_eV": -0.17, "images_height_A": [-0.11, 0.06, 0.15, 0.23, 0.36], "images_eV": [-1.06, -0.34, -0.35, -0.17, -0.2], "images_cell_moment_muB": [1.0, 1.0, 1.0, 1.0, 1.0]}, {"minimum_eV": -0.2, "height_A": 0.36, "nearest_neighbours_A": {"S": [2.21, 2.24, 2.27], "Pt": [2.4, 2.55]}}, {"hop": "climbed", "top_eV": 0.24, "images_height_A": [0.36, 0.17, -0.16, -0.68, -0.95, -0.68], "images_eV": [-0.2, -0.08, 0.24, 0.06, 0.1, -0.01], "images_cell_moment_muB": [1.0, 1.0, 1.0, 1.0, 1.0, 1.0]}, {"minimum_eV": -0.01, "height_A": -0.68, "nearest_neighbours_A": {"S": [2.27, 2.28], "Pt": [2.31, 2.56]}}, {"hop": "a copy of another by symmetry", "top_eV": 0.65, "images_height_A": [-0.68, -0.93, -1.06, -1.05, -0.97], "images_eV": [-0.01, 0.12, 0.23, 0.65, 0.0], "images_cell_moment_muB": [1.0, 1.0, 1.0, 1.0, 1.0]}, {"minimum_eV": 0.0, "height_A": -0.97, "nearest_neighbours_A": {"Pt": [2.31, 2.31, 2.37]}}], "crosses_this_far_from_the_axis_A": 2.5}, "structures": {"about": "Cartesian positions in Å, from r²SCAN+rVV10, of the guest and of 24 of the sheet's atoms about its way.", "cell": [[14.094, 0.0, 0.0], [-7.047, 12.206, 0.0], [0.0, 0.0, 16.0]], "empty": ["Pt -0.80 1.38 0.00", "Pt -2.62 4.54 0.00", "S -0.84 3.47 1.19", "S -2.58 2.47 -1.19", "Pt 2.62 -4.54 0.00", "Pt 0.80 -1.38 0.00", "S 2.58 -2.47 1.19", "S 0.84 -3.47 -1.19", "Pt 2.59 1.50 -0.08", "S 4.33 0.50 1.22", "S 2.55 -0.49 -1.29", "Pt 0.87 4.53 -0.05", "S 2.60 3.50 1.22", "S 0.85 2.45 -1.29", "S -0.89 5.57 -1.29", "Pt 4.35 -1.51 -0.05", "S 4.42 2.55 -1.22", "Pt -4.35 1.51 0.05", "S -2.55 0.49 1.29", "S -4.33 -0.50 -1.22", "Pt -0.87 -4.53 0.05", "Pt -2.59 -1.50 0.08", "S -0.85 -2.45 1.29", "S -2.60 -3.50 -1.22"], "landing_from_above": ["Al 0.82 0.47 1.05", "Pt -1.00 1.57 0.16", "Pt -2.64 4.57 -0.03", "S -0.90 3.64 1.29", "S -2.77 2.58 -1.36", "Pt 2.63 -4.57 -0.03", "Pt 0.86 -1.66 0.16", "S 2.71 -2.60 1.29", "S 0.84 -3.69 -1.36", "Pt 2.69 1.55 0.08", "S 4.44 0.51 1.27", "S 2.55 -0.51 -1.12", "Pt 0.88 4.58 0.01", "S 2.67 3.59 1.27", "S 0.83 2.46 -1.12", "S -0.87 5.58 -1.27", "Pt 4.40 -1.53 0.01", "S 4.54 2.62 -1.36", "Pt -4.42 1.53 -0.01", "S -2.71 0.52 1.31", "S -4.33 -0.51 -1.24", "Pt -0.89 -4.59 -0.01", "Pt -2.58 -1.49 0.08", "S -0.90 -2.60 1.31", "S -2.60 -3.50 -1.24"], "deepest_minimum": ["Al -1.47 1.84 0.66", "Pt -0.62 0.40 -0.91", "Pt -2.67 4.61 0.10", "S -0.87 3.79 1.54", "S -2.71 2.53 -1.16", "Pt 2.65 -4.55 -0.02", "Pt 0.97 -1.42 -0.03", "S 2.69 -2.53 1.22", "S 0.89 -3.48 -1.22", "Pt 2.64 1.47 -0.09", "S 4.37 0.50 1.21", "S 2.68 -0.52 -1.32", "Pt 0.84 4.51 0.00", "S 2.60 3.48 1.21", "S 0.82 2.31 -1.28", "S -0.92 5.56 -1.22", "Pt 4.43 -1.52 -0.04", "S 4.43 2.58 -1.26", "Pt -4.47 1.56 0.14", "S -2.91 0.44 1.63", "S -4.37 -0.43 -1.16", "Pt -0.86 -4.47 0.02", "Pt -2.57 -1.37 0.07", "S -0.80 -2.36 1.23", "S -2.58 -3.38 -1.22"], "top_of_the_path": ["Al 0.75 0.89 1.06", "Pt -1.05 1.06 -0.35", "Pt -2.61 4.53 0.07", "S -0.79 3.66 1.40", "S -2.68 2.58 -1.25", "Pt 2.65 -4.56 0.04", "Pt 0.75 -1.39 0.20", "S 2.60 -2.53 1.28", "S 0.89 -3.53 -1.20", "Pt 2.74 1.59 0.09", "S 4.46 0.54 1.28", "S 2.53 -0.45 -1.09", "Pt 0.89 4.52 -0.02", "S 2.71 3.64 1.24", "S 0.89 2.40 -1.22", "S -0.89 5.55 -1.22", "Pt 4.36 -1.51 0.04", "S 4.56 2.63 -1.37", "Pt -4.44 1.53 -0.03", "S -2.66 0.48 1.13", "S -4.41 -0.51 -1.29", "Pt -0.86 -4.54 0.02", "Pt -2.69 -1.53 0.03", "S -0.96 -2.50 1.30", "S -2.60 -3.53 -1.27"]}, "run_times": ["relaxation with r²SCAN+rVV10 in our DFT code (3 atoms): 8 s on 8 vCPUs (AMD EPYC).", "starting structures, relaxed by the learned potential PET-MAD-S 1.6 (46 atoms): 41 s on 4 vCPUs (AMD EPYC).", "r²SCAN+rVV10 relaxations in our DFT code, with searches for lower electronic states, 25 runs (46 to 47 atoms): 76 to 257 s each on 16 vCPUs (AMD EPYC).", "a search for resting places and paths, by the learned potential PET-MAD-S 1.6 (47 atoms): 859 s on 8 vCPUs (AMD EPYC).", "r²SCAN+rVV10 climbing elastic band in our DFT code, with a search for lower electronic states at its top, 5 runs (47 atoms): 548 to 1,102 s each on 16 vCPUs (AMD EPYC).", "single points in our DFT code, with searches for lower electronic states, by r²SCAN+rVV10, rev-vdW-DF2, RPBE, 5 runs (1 to 47 atoms): 300 to 746 s each on 16 vCPUs (AMD EPYC).", "HSE06+rVV10 single point in our DFT code, started from r²SCAN+rVV10's, with searches for lower electronic states, 5 runs (1 to 47 atoms): 23 to 45 s each on one H200.", "single points in our DFT code, with searches for lower electronic states, by r²SCAN+rVV10 (46 atoms): 169 s on 16 vCPUs (AMD EPYC).", "r²SCAN+rVV10 relaxation of the solid metal in our DFT code (1 atoms): 15 s on 8 vCPUs (AMD EPYC)."]}